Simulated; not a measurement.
{"formula": "CaMnCoC2", "space_group": "I-4m2", "property": "magnetocrystalline anisotropy and orbital moments", "method": {"name": "r²SCAN with spin–orbit coupling, in the projected form, by second variation, summed by tetrahedra", "program": "dft", "known_error": "On 20 ferromagnetic metals in our tests, given their measured structures and orders, it had the measured easy direction for 16 and the anisotropy constant within a factor of two for 10, but another order can reverse its sign. r²SCAN has no unique form for spins that can tilt. On 60 random magnets with small cells, in the DFT code but with smearing, older PAW data and coarser k-meshes, the spin–orbit part in its multicollinear form, which we trust less, differed from the projected form's by a median of 21%, and had the other sign for 6. In the projected form, second variation came within 10% of self-consistent runs for 56 of the 58 of those that had both."}, "notes": ["The anisotropy is for 0 K, and includes the dipolar energy. We haven't tested the orbital moments against measurements.", "The remaining notes are on the crystal's structure and ground state.", "r²SCAN puts the magnetic metals Cr, Fe and Co too low in energy beside many of their compounds, so one that has been made can seem unstable, most of all where that element is among its competing phases.", "r²SCAN can give a metal moments that are too large, or that the real one lacks, and can choose the wrong order."], "caution": "The crystal's structure or ground state is in some doubt; see the notes after the results.", "values": {"anisotropy_constant_MJ_per_m3": 0.89, "anisotropy_energy_meV_per_magnetic_atom": 0.33, "easy_axis": "c", "direction_is_clear_of_the_k_point_error": true, "orbital_moments_μB": {"spins along c": {"Mn": 0.004, "Co": 0.004}, "spins along a": {"Mn": 0.016, "Co": 0.011}}}, "structure": {"cell": {"a": 3.447, "c": 10.068}, "sites": [["Ca", "2a", 0, 0, 0], ["Mn", "2c", 0, 0.5, 0.25], ["Co", "2d", 0, 0.5, 0.75], ["C", "4e", 0, 0, 0.3374]], "relaxed_in": "r²SCAN", "starting_structure": "a calculated one from the Alexandria database"}, "ground_state": {"method": "r²SCAN", "program": "dft", "energy_above_hull_meV_per_atom": 160, "magnetic_order": "antiferromagnetic", "kind_of_order_is_decided_in_this_method": false}, "notes_on_the_results": {"notes": ["In the calculated order, spins are parallel out to 4.87 Å, and opposed in all of the Mn–Mn pairs at 5.59 Å and in none at 6.89 Å. The real crystal's pattern can be another.", "Spin–orbit coupling is added to the collinear state by second variation. In r²SCAN the spin moments within atomic spheres are Mn ±1.77, Co ±0.48, C ±0.09 μB. The magnetic atoms are taken to be those of Mn.", "The easy axis is c. Spins at right angles to it, along a, cost 0.331 meV per magnetic atom more, so K = 0.89 MJ/m³, to within about 0.04 from the k-points and how they are summed.", "In meV per magnetic atom, the energy along a less that along c is made of +0.299 from spin–orbit coupling in second variation with smearing, +0.033 from removing the smearing and −0.002 from the dipolar fields between the atoms (without a sample's shape). Half the change in each element's spin–orbit energy is Ca +0.002, Mn +0.272, Co +0.023, C +0.002. That splits what two elements cause together equally between them, and would add up to the first part if second order were exact.", "Orbital moments are means over a site's atoms, projected on orthogonalised (Löwdin) atomic orbitals, in second variation, and positive where parallel to the atom's spin.", "The dipolar part is summed over the spin density of the run without spin–orbit coupling. It leaves out each atom's field on itself, taking an atom to be all the points that lie nearest to it. With touching spheres as the atoms, it would be +0.005 meV per magnetic atom, in place of −0.002.", "In its projected form, r²SCAN sees the spin density only along the direction that is being tested, so a tilt of the spins away from that direction has no exchange field.", "The finest k-mesh has 3,456 points. The directions' energies are summed on it by tetrahedra, which have no smearing but converge more slowly with the k-mesh. The density, the spin and orbital moments and the elements' shares have a Gaussian smearing of 0.1 eV. The PAW data and the cutoff, of 561 eV, are the defaults of the DFT code.", "The remaining notes are on the crystal's structure and ground state.", "The magnetic order is undecided, since the lowest states are too close to rank with confidence."]}, "run_times": {"this_property": ["r²SCAN single point (10 atoms, 432 k-points, spin-polarised): 39 s on 4 vCPUs (Intel Xeon).", "NumPy and SciPy, dipolar sum over the spin density: 8 s on 4 vCPUs (Intel Xeon).", "r²SCAN single point with force-theorem magnetic anisotropy, continued from the converged state (10 atoms, 432 k-points, 3,456-point k-mesh for the non-self-consistent bands, spin-polarised): 11 min on 4 vCPUs (Intel Xeon).", "Together these used 47 vCPU-minutes."]}}